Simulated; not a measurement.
{"formula": "Rb3GaSb2", "space_group": "Ibam", "property": "band gap under pressure", "method": {"name": "r²SCAN+rVV10, from cells of slightly less and more volume with the shape and atoms relaxed, at 0 K", "program": "dft", "known_error": "In our tests of r²SCAN on nine mostly stiff crystals without moments, the gap's dE/d ln V was on average 1.0 eV from the measured one and its dE/dP 7 meV per GPa, though a soft crystal's error per GPa can be many times that."}, "notes": ["The slopes leave out spin–orbit coupling, which can change them.", "The remaining notes are on the crystal's structure and ground state.", "Without spin–orbit coupling, a narrow gap in r²SCAN+rVV10 of a compound of Sb, Te, Hg or Tl can be too wide as well as too narrow."], "values": {"gap_slope_with_pressure_meV_per_GPa": 176, "gap_slope_with_log_volume_eV": -2.5, "least_direct_gap_slope_with_log_volume_eV": -2.54, "hydrostatic_bulk_modulus_GPa": 14.2}, "structure": {"cell": {"a": 8.773, "b": 15.099, "c": 7.332}, "sites": [["Rb", "4a", 0, 0, 0.25], ["Rb", "8j", 0.1998, 0.3271, 0], ["Ga", "4b", 0.5, 0, 0.25], ["Sb", "8j", 0.1768, 0.5896, 0]], "relaxed_in": "r²SCAN+rVV10", "starting_structure": "a calculated one from the Open Quantum Materials Database"}, "ground_state": {"method": "r²SCAN+rVV10", "program": "dft", "energy_above_hull_meV_per_atom": 24, "band_gap_eV": 0.8, "band_gap_with_spin_orbit_eV": 0.74, "magnetic_order": "none"}, "notes_on_the_results": {"notes": ["With 2% less and more volume (steps of 0.02 in ln V), and the shape and atoms relaxed, the pressure changes by +0.29 and −0.28 GPa, which is a bulk modulus of 14.2 GPa. Each 1% of volume changes a by 0.56%, b by 0.19% and c by 0.24%.", "The r²SCAN+rVV10 gap changes by +51 meV when squeezed and by −49 meV when stretched, so dE/d ln V is −2.50 eV and dE/dP is 175.9 meV per GPa.", "The least direct gap changes by +52 meV when squeezed and by −49 meV when stretched, so its dE/d ln V is −2.54 eV and its dE/dP is 178.5 meV per GPa."]}, "run_times": {"this_property": ["r²SCAN+rVV10 relaxation in a fixed cell, 8 runs (12 atoms, 75 k-points): from 8 s (1 step) to 28 s (4 steps) on 16 vCPUs (Intel Xeon), summing to 1.9 min.", "r²SCAN+rVV10 single point with band energies, 3 runs (12 atoms, 48 k-points, bands at 26 k-points): 7 to 12 s each on 16 vCPUs (Intel Xeon), summing to 28 s.", "Together these used 38 vCPU-minutes."]}}